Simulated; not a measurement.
{"formula": "Tl2PrSmS4", "space_group": "P2/m", "property": "electric field gradients and quadrupole couplings", "method": {"name": "r²SCAN+rVV10", "program": "our DFT code", "known_error": "In our tests on 74 crystals, 83 quadrupole couplings of various elements lay typically 10% from the measured ones, and within 25% four times in five, though small ones can be far off."}, "notes": ["The gradients are for atoms at rest. Vzz is the tensor's principal value of largest size. A coupling is the size of eQVzz/h, for the isotope's tabulated quadrupole moment Q (Stone, IAEA, INDC(NDS)-0833, 2021). A site's number counts its element's sites in the structure's order.", "Spin–orbit coupling is left out, which can move the gradients at and beside Tl. In our tests it moved some heavy elements' by next to nothing, and Bi's in Bi₂Se₃ by over half.", "We haven't compared a gradient at Tl1 and Tl2 with measurement, so the known error doesn't cover it.", "Any hyperfine field from the 4f moments of Pr and Sm is left out.", "The remaining notes are on the crystal's structure and ground state.", "Pr and Sm are calculated as trivalent, with their 4f electrons held in the core, so those moments and levels are left out. Their PAW files are pslibrary's, regenerated with an added f projector that was set by agreement with VASP.", "Sm's empty 4f level may really lie below the conduction band, and narrow the gap.", "The gap in r²SCAN+rVV10 is typically 20 to 30% too narrow, by our tests.", "The ground state's values with spin–orbit coupling are our DFT code's without it, plus the changes that VASP finds in r²SCAN, since our DFT code can't add it with our PAW files that hold 4f electrons in the core."], "structure": {"cell": {"a": 7.159, "b": 4.132, "c": 7.805, "beta": 107.79}, "sites": [["Tl", "1a", 0, 0, 0], ["Tl", "1e", 0.5, 0.5, 0], ["Pr", "1f", 0, 0.5, 0.5], ["Sm", "1g", 0.5, 0, 0.5], ["S", "2m", 0.2412, 0, 0.708], ["S", "2n", 0.2698, 0.5, 0.2943]], "relaxed_in": "r²SCAN+rVV10", "starting_structure": "a calculated one from the Alexandria database"}, "values": {"sites": {"Tl1": {"Vzz_1e21_V_per_m2": -5.89, "asymmetry": 0.02}, "Tl2": {"Vzz_1e21_V_per_m2": -6.38, "asymmetry": 0.03}, "Pr": {"Vzz_1e21_V_per_m2": null}, "Sm": {"Vzz_1e21_V_per_m2": null}, "S1": {"Vzz_1e21_V_per_m2": 1.13, "asymmetry": 0.38, "Vzz_axis": "at 51° to its shortest bond (to Sm)", "isotope": "33S", "quadrupole_coupling_size_MHz": 1.9, "highest_NQR_line_MHz": 0.974}, "S2": {"Vzz_1e21_V_per_m2": 0.89, "asymmetry": 0.54, "Vzz_axis": "at 55° to its shortest bond (to Sm)", "isotope": "33S", "quadrupole_coupling_size_MHz": 1.5, "highest_NQR_line_MHz": 0.783}}}, "ground_state": {"method": "r²SCAN+rVV10", "program": "our DFT code", "energy_above_hull_meV_per_atom": 2, "magnetic_order_without_4f_moments": "none"}, "notes_on_the_results": {"notes": ["In 10²¹ V/m², Vzz comes out as +4.09 (asymmetry 0.27) at Pr and +3.39 (asymmetry 0.21) at Sm. That isn't given as a value, since the 4f electrons are frozen as a round shell, which leaves out their own gradient.", "By Löwdin's projections, S1's p orbital along the axis of Vzz holds 1.56 electrons, and the two across it 1.59 each on average; S2's p orbital along the axis of Vzz holds 1.57 electrons, and the two across it 1.60 each on average. These counts move charge from anions to cations, so they compare only between sites with like neighbours, and to about 0.03 electron. In our tests an imbalance of under 0.2 electron followed the gradient poorly."]}, "run_times": {"this_property": ["Our DFT code, r²SCAN+rVV10 single point with electric field gradients (8 atoms, 168 k-points): 33 s on 4 vCPUs (Intel Xeon).", "Our DFT code, r²SCAN+rVV10 single point (8 atoms, 168 k-points): 33 s on 4 vCPUs (Intel Xeon).", "Together these used 4.4 vCPU-minutes."]}}